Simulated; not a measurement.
{"formula": "La4RhSn", "space_group": "P2_1/m", "property": "relaxed structure and formation energy", "method": {"name": "r²SCAN", "program": "dft", "known_error": "On alloys and other crystals with few anions or none in our tests, it missed measured formation enthalpies by 0.05 eV per atom and volumes by 1.5% on average. Its competing phases and elements may have used any of our builds. Put on one zero, their energies agreed within 0.13 meV per atom in nine of ten, but about one magnetic run in fifty ended in another state."}, "notes": ["The values with spin–orbit coupling rest on a further run, with no atom moved and the spins started along c. All the others leave it out.", "The hull is built from a list of measured and predicted phases of these elements, in the same method. Most of those were relaxed by a learned potential and then loosely by DFT, which in a few left the potential's cell as it was.", "In our tests the cohesive energies of 22 transition metals missed by 0.4 eV per atom on average, and a compound carries its elements' errors in proportion.", "The states at the Fermi level are averaged over about 0.1 eV.", "A label such as La1 counts that element's sites, in the structure's order.", "The formation energy is relative to double hcp La, fcc Rh and grey Sn.", "Our list of phases has no other structure of this formula, so none was compared.", "r²SCAN puts grey tin, the reference for Sn, about 0.1 eV per atom too far below white tin, the metal (against the real difference in Mehl et al., arXiv:2010.07168). So a metal's formation energy can be about 0.1 eV too high for each Sn atom, as our fit to measured intermetallics also finds, with a wide scatter. That changes its energy above the hull only where elemental Sn is a competing phase."], "caution": "Some of these results are doubtful; see the notes after them.", "structure": {"cell": {"a": 6.432, "b": 7.209, "c": 8.431, "beta": 95.82}, "sites": [["La", "2e", 0.0977, 0.25, 0.0632], ["La", "2e", 0.8408, 0.25, 0.6231], ["La", "4f", 0.3961, 0.5044, 0.7778], ["Rh", "2e", 0.6695, 0.25, 0.9383], ["Sn", "2e", 0.2843, 0.25, 0.4425]], "relaxed_in": "r²SCAN", "before_relaxation": {"source": "a calculated one from the Alexandria database", "space_group": "P2_1/m", "cell": {"a": 6.364, "b": 7.144, "c": 8.474, "beta": 94.89}, "sites": [["La", "2e", 0.1075, 0.25, 0.0724], ["La", "2e", 0.8362, 0.25, 0.6231], ["La", "4f", 0.3895, 0.5085, 0.7773], ["Rh", "2e", 0.6766, 0.25, 0.9368], ["Sn", "2e", 0.2875, 0.25, 0.4462]]}}, "values": {"formation_energy_eV_per_atom": -0.635, "energy_above_hull_meV_per_atom": 66, "cohesive_energy_eV_per_atom": 4.71, "band_gap_eV": 0.0, "states_at_fermi_level_per_eV_per_atom": 0.69, "unenhanced_sommerfeld_coefficient_mJ_per_K2_per_mol_of_atoms": 1.64, "density_g_per_cm3": 6.64, "volume_Å3_per_atom": 32.41, "magnetic_order": "antiferromagnetic", "kind_of_order_is_decided_in_this_method": true, "net_moment_μB_per_formula_unit": 0.0, "formation_energy_with_spin_orbit_eV_per_atom": -0.635, "band_gap_with_spin_orbit_eV": 0.0, "states_at_fermi_level_with_spin_orbit_per_eV_per_atom": 0.69, "dimensions_of_bonding": 3, "is_polar": false, "nearest_neighbours_Å": {"La–Rh": 2.79, "La–Sn": 3.3}, "neighbours": {"La1": "1 Rh at 2.85 Å, 1 Sn at 3.30 Å (Rh–La–Sn 127°) and 9 La at 3.71 to 3.99 Å [3 more Rh at 3.90 to 3.93 Å]", "La2": "1 Rh at 2.98 Å, 4 Sn (1 at 3.37, 2 at 3.72 and 1 at 3.74 Å) and 5 La (2 at 3.74, 1 at 3.91 and 2 at 3.98 Å)", "La3": "2 Rh at 2.79 and 3.04 Å (98° apart), 2 Sn at 3.38 and 3.40 Å and 8 La at 3.54 to 3.99 Å", "Rh": "6 La at 2.79 to 3.04 Å [trigonal prism]", "Sn": "9 La at 3.30 to 3.74 Å"}, "lowest_mixture_of_other_formulas": [{"formula": "La5RhSn2", "space_group": "Pbam", "share_of_atoms": 0.667, "formation_energy_eV_per_atom": -0.812, "structure_is_from": "Alexandria"}, {"formula": "La7Rh3", "space_group": "P6_3mc", "share_of_atoms": 0.278, "formation_energy_eV_per_atom": -0.572, "structure_is_from": "the Materials Project"}, {"formula": "La", "share_of_atoms": 0.056}], "energy_above_that_mixture_meV_per_atom": 66}, "notes_on_the_results": {"notes": ["DFT reaches this structure both by itself and after a learned potential has taken the relaxation's first steps. No distortion of lower symmetry was looked for, except any that an order of spins or orbitals brings, so the crystal may be unstable against one.", "DFT often gives a metal weak moments that the real one lacks, so this one's may not be real."]}, "run_times": {"relaxation_and_ground_state": ["The learned potential PET-MAD, first guess at the structure, which DFT may not use (12 atoms): 25 s on 4 vCPUs (AMD EPYC).", "r²SCAN single point, 3 runs (12 atoms): from 22 s (90 k-points, light settings) to 1.7 min (36 k-points, spin-polarised) on 4 vCPUs (Intel Xeon), summing to 3.6 min.", "r²SCAN single point, 12 runs (12 atoms, spin-polarised): from 10 s (90 k-points, light settings) to 2.0 min (240 k-points) on 16 vCPUs, summing to 7.7 min.", "r²SCAN relaxation, 3 runs (12 atoms, spin-polarised): from 29 s (40 k-points, 5 steps) to 5.6 min (120 k-points, 7 steps) on 16 vCPUs, summing to 7.7 min.", "r²SCAN single point with band energies (12 atoms, 240 k-points, bands at 198 k-points, spin-polarised): 3.0 min on 16 vCPUs (Intel Xeon).", "r²SCAN single point with density of states (12 atoms, 54 k-points, 432-point k-mesh for the density of states, spin-polarised): 60 s on 16 vCPUs (AMD EPYC).", "r²SCAN+SOC single point with density of states (12 atoms, 54 k-points, 432-point k-mesh for the density of states): 4.0 min on 16 vCPUs (AMD EPYC).", "Together these used 6.5 vCPU-hours."]}}